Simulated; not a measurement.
{"title": "Diffusion of Mn through Ru₂Al₃, by Ru vacancies", "series": ["Guests in Ru₂Al₃, on the Ru site", "Mn in intermetallic compounds, on a host atom's site"], "method": "Plane-wave PAW DFT in our DFT code, in a neutral periodic cell of the ideal crystal, of fixed size, at 0 K, with no zero-point energy or spin–orbit coupling. The learned potential PET-MAD-S 1.6 proposed starting structures, and gives none of the values. r²SCAN relaxed them with quicker settings: a 2×2×2 k-mesh, a smearing of 0.2 eV, coarser grids, larger cores for a host's late metals, and plane waves that fade out around 390 eV. r²SCAN's energies are single points at those structures, on a 5×5×5 mesh (interpolated from a coarser one) with that cutoff at 510 eV and a search for lower electronic and magnetic states, and are extrapolated from a smearing of 0.1 eV to none. PBEsol, RPBE and optB86b-vdW gave single points on the coarse mesh, with spin only where r²SCAN has moments and with those structures stretched to each one's own lattice, and take r²SCAN's correction for the mesh.", "search": "The potential found 22 forms and tried 95 paths between them. r²SCAN then made 20 relaxations, screened the saddles that could matter by single points, and made 13 climbing-image elastic bands, from bent starts. No saddle's vibrations were calculated. The search allows one vacancy, within 5.5 Å of the guest, and at most one host atom on a wrong site, so it leaves out clusters of vacancies. This is diffusion through the perfect lattice, while in a real film grain boundaries are often much faster.", "definitions": "The migration barrier is the highest saddle of the lowest path found on which the guest can travel without end, over the defect's lowest form. The pair has to travel as a whole, so the vacancy must also get round the guest, or leave it and come back. A binding energy is positive where the two attract. The activation energies are the highest saddle over the lone guest on its site, with and without the cost of making the vacancy, and hold at low temperature while few guests are paired. But where a vacancy costs less than the binding energy, most guests on these sites are paired in equilibrium, so the one with equilibrium vacancies counts from the pair, and equals the migration barrier. Clusters aren't allowed for. A guest that prefers another sort of site has to pay that difference too. A removed host atom goes to a reservoir at either of two limits. Each is where the host meets that pure element (hexagonal close-packed Ru; face-centred cubic Al) or, if that comes first, where the other element's vacancies cost nothing. Each method has its own limits, which are named as in r²SCAN. These are outer bounds, which ignore antisites, the host's other compounds and any that the guest would form. A relaxation volume is by how much the defect would swell the crystal at a fixed shape (which the bulk modulus also assumes), and directions are on the conventional cell's three axes.", "known_errors": "Against measurements, the main method's activation energies with equilibrium vacancies, taken at a pure element's chemical potential or midway between the two and not at these records' narrower limits, were 51% off on average (2.25 eV, and at worst 101% too high, for Mo in MoSi₂) for 10 cases in TiC, ZrC, NbC, NiAl, MoSi₂, TiSi₂, CoSi₂ and TiN, and 9 were too high. That misses our mark for the values. The other functionals erred alike. The cell's size and the search's limits explain a part. The rest, which wasn't tested, is probably that real samples are off stoichiometry, and diffuse by clusters of defects or along boundaries. So diffusion in a real film may be many decades faster. The barrier wasn't checked apart from the other terms. In tests, a final mesh 1.6 times as dense moved 9 barriers by 0.01 eV on average (0.4% of their size, and 0.03 eV at most), and 21 vacancies' formation energies by 0.03 eV on average (1.4% of their size, and 0.13 eV at most). Cells of twice the size moved 14 barriers by 0.09 eV on average (3.0% of their size, and 0.39 eV at most), and 12 vacancies' formation energies by 0.07 eV on average (2.3% of their size, and 0.29 eV at most). VASP in our DFT code's place moved 7 barriers by 0.01 eV on average (0.3% of their size, and 0.02 eV at most), and 4 vacancies' formation energies by 0.01 eV on average (0.3% of their size, and 0.02 eV at most). The search can miss a lower path or form. Of 53 routes that a test searched again, twice as hard and with other potentials, 4 ended with a saddle or a resting form over 0.1 eV lower, and 2 with one that much higher, by up to 23% of the barrier. Binding energies are less sure in proportion. The denser mesh moved 7 of them by 0.03 eV on average (9% of their size, and 0.06 eV at most), and the larger cells moved 10 by 0.04 eV (10%, and 0.14 eV at most).", "doubts": ["Some of these results are doubtful; see the notes after them."], "host": {"name": "Ru₂Al₃", "structure": "Os₂Al₃ type", "space_group": "I4/mmm (139)", "r²SCAN lattice constants, Å": [3.077, 3.077, 14.287], "r²SCAN bulk modulus, GPa": 194, "supercell": "125 sites, at least 13.01 Å from their images", "formation energy, eV per atom": {"r²SCAN": -0.77, "PBEsol": -0.67, "RPBE": -0.67, "optB86b-vdW": -0.67}, "r²SCAN mean Bader charges, e": {"Ru": -2.96, "Al": 1.98}, "r²SCAN chemical potentials, in eV from the pure elements'": {"Ru-rich": {"Ru": 0.0, "Al": -1.28}, "Al-rich": {"Ru": -1.92, "Al": 0.0}}}, "values": {"migration barrier, eV": {"r²SCAN": 3.28, "PBEsol": 3.24, "RPBE": 3.0, "optB86b-vdW": 3.11}, "vacancy's formation energy, eV": {"against pure Ru": {"r²SCAN": 2.63, "PBEsol": 2.42, "RPBE": 2.33, "optB86b-vdW": 2.38}, "Ru-rich": {"r²SCAN": 2.63, "PBEsol": 2.42, "RPBE": 2.33, "optB86b-vdW": 2.38}, "Al-rich": {"r²SCAN": 0.71, "PBEsol": 0.74, "RPBE": 0.64, "optB86b-vdW": 0.71}}, "activation energy with equilibrium vacancies, eV": {"Ru-rich": {"r²SCAN": 5.87, "PBEsol": 5.61, "RPBE": 5.29, "optB86b-vdW": 5.44}, "Al-rich": {"r²SCAN": 3.95, "PBEsol": 3.94, "RPBE": 3.61, "optB86b-vdW": 3.77}}, "binding energy of the lowest pair, eV": {"r²SCAN": 0.04, "PBEsol": 0.05, "RPBE": 0.04, "optB86b-vdW": 0.05}, "activation energy at a fixed concentration of vacancies, eV": {"r²SCAN": 3.24, "PBEsol": 3.2, "RPBE": 2.96, "optB86b-vdW": 3.06}, "r²SCAN binding energy of a pair 4.66 Å apart, eV": 0.04, "the path's highest hop that moves the guest": {"in which": "the guest moves 3.28 Å", "its top over the lowest pair, eV": {"r²SCAN": 2.57, "PBEsol": 2.52, "RPBE": 2.3, "optB86b-vdW": 2.38}}, "directions": "That barrier is for travel within the (0 0 1) plane or any equivalent. A vacancy that goes further than 5.5 Å from the guest wasn't tried, and might open more directions at that barrier.", "migration barrier in all three dimensions (an upper bound), eV": {"r²SCAN": 6.58, "PBEsol": 6.13, "RPBE": 5.83, "optB86b-vdW": 5.88}, "agreement": "r²SCAN, PBEsol, RPBE and optB86b-vdW put the migration barrier from 3.00 to 3.28 eV, a spread of 9% of r²SCAN's value."}, "rates": {"about": "Each is log₁₀ of a rate in s⁻¹, as ν exp(−E/kT) with that functional's energy. ν is 4 THz, the frequency in a sine-shaped well of the limiting hop's r²SCAN height, length and mass. That leaves out the entropy and the number of equivalent hops, which can add two or more decades, and an error of 0.1 eV is 0.75 decades at 400 °C.", "one pair's passages over the highest saddle": {"100 °C": {"r²SCAN": -31.7, "PBEsol": -31.2, "RPBE": -27.9, "optB86b-vdW": -29.4}, "400 °C": {"r²SCAN": -11.9, "PBEsol": -11.7, "RPBE": -9.9, "optB86b-vdW": -10.7}, "800 °C": {"r²SCAN": -2.8, "PBEsol": -2.6, "RPBE": -1.5, "optB86b-vdW": -2.0}}}, "the lowest form, in r²SCAN": {"form": "The guest is on a site of Ru, 0.2 Å from its centre. Empty site: Ru (4.8 Å from the guest).", "guest's nearest atoms' distances, Å": {"Al": [2.59, 2.62, 2.64, 2.64, 2.66, 2.67, 2.67, 2.69, 3.21], "Ru": [2.74, 2.98, 2.98, 3.03, 3.03]}, "guest's Bader charge, e": -0.17, "guest's Bader volume, Å³": 14.5, "guest's moment, μB": 3.24, "relaxation volume, Å³": 0.0, "atoms around the guest (x y z from it, Å)": "Al -1.56 1.56 1.34; Al 1.51 -1.51 1.52; Al 1.50 1.57 1.50; Al -1.57 -1.50 1.50; Al 1.61 -1.61 -1.37; Al -1.63 -1.61 -1.38; Al 1.61 1.63 -1.38; Al -1.62 1.62 -1.41; Ru -0.01 0.01 -2.74; Ru 2.97 0.02 0.21; Ru -0.02 -2.97 0.21; Ru -3.02 0.01 0.14; Ru -0.01 3.02 0.14; Al -0.10 0.10 3.20"}, "the highest saddle, in r²SCAN": {"on a hop in which": "an atom of Ru moves 3.07 Å", "that atom's nearest atoms' distances, Å": {"Al": [2.34, 2.34, 2.42, 2.42]}, "guest's nearest atoms' distances, Å": {"Al": [2.65, 2.65, 2.67, 2.67, 2.68, 2.68, 2.72, 2.72, 3.09], "Ru": [2.88, 3.06, 3.06, 3.07, 3.19]}, "guest's moment, μB": 3.43, "relaxation volume, Å³": 6.6, "atoms around the guest (x y z from it, Å)": "Al -1.59 1.48 1.51; Al 1.59 1.48 1.51; Al 1.81 1.52 -1.23; Al -1.81 1.52 -1.23; Al -1.54 -1.63 1.47; Al 1.54 -1.63 1.47; Al 1.64 -1.69 -1.36; Al -1.64 -1.69 -1.36; Ru 0.00 2.88 0.14; Ru -3.05 -0.10 0.21; Ru 3.05 -0.10 0.21; Ru 0.00 -3.06 0.14; Al 0.00 -0.07 3.09; Ru 0.00 1.47 -2.83"}, "path": {"about": "Energies here are r²SCAN's with the quicker settings, over form A, which is the lowest with the final ones. These hops can be repeated without end, and each round advances the guest by 2.18 Å along [1 1 0] on average.", "forms": {"A": {"energy, eV": 0.0, "form": "The guest is on a site of Ru, 0.2 Å from its centre. Empty site: Ru (4.8 Å from the guest)."}, "B": {"energy, eV": 0.06, "form": "The guest is on a site of Ru, 0.17 Å from its centre. Empty site: Ru (3.2 Å from the guest)."}, "C": {"energy, eV": 0.14, "form": "The guest is on a site of Ru, 0.14 Å from its centre. Empty site: Ru (4.2 Å from the guest)."}, "D": {"energy, eV": 0.22, "form": "The guest is on a site of Ru, 0.08 Å from its centre. Empty site: Ru (2.9 Å from the guest)."}}, "hops": [{"from": "B", "to": "C", "in which": "an atom of Ru moves 3.02 Å", "top, eV": null, "note": "Its top wasn't converged in DFT, but was judged to lie below the highest."}, {"from": "C", "to": "D", "in which": "an atom of Ru moves 3.07 Å", "top, eV": 3.23}, {"from": "D", "to": "C", "in which": "an atom of Ru moves 3.07 Å", "top, eV": 3.23}, {"from": "C", "to": "B", "in which": "an atom of Ru moves 3.02 Å", "top, eV": null, "note": "Its top wasn't converged in DFT, but was judged to lie below the highest."}, {"from": "B", "to": "B", "in which": "the guest moves 3.28 Å", "top, eV": 2.58}]}, "notes_on_the_results": {"doubts": ["A host atom's hop limits the path, and atoms can take wrong sites well under its top. Cycles with two host atoms on wrong sites weren't tried, so the barrier is an upper bound."]}, "run_times": ["r²SCAN relaxation of the perfect supercell, in our DFT code (125 atoms): 48 s on 16 vCPUs (AMD EPYC).", "r²SCAN single points at the full cutoff, on the fine mesh with a search for lower electronic states, and on the coarse mesh, in our DFT code, 9 runs (124 to 125 atoms): 28 to 36 s each on one H100.", "single points in PBEsol, RPBE, optB86b-vdW, in our DFT code, 4 runs (124 to 125 atoms): 11 to 118 s each on one H100.", "relaxations of a reference crystal or molecule in each functional, in our DFT code, 8 runs (1 to 5 atoms): 6 to 80 s each on 8 vCPUs (AMD EPYC, AMD EPYC 9755, Intel Xeon).", "a search for forms and paths with the learned potential PET-MAD-S 1.6, which only proposes structures (124 atoms): 1,381 s on 8 vCPUs (AMD EPYC).", "a stretch of the search for the lowest path, which is many r²SCAN relaxations and elastic bands, in our DFT code (124 atoms): 568 s on one H100.", "a search for single sites' forms with the learned potential PET-MAD-S 1.6, which only proposes structures, 2 runs (124 to 125 atoms): 119 to 248 s each on 4 vCPUs (AMD EPYC, Intel Xeon).", "r²SCAN relaxations of one site, in our DFT code, 2 runs (124 to 125 atoms): 99 to 179 s each on 8 vCPUs (AMD EPYC, AMD EPYC 9755)."]}